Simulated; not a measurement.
{"step": "Nb(CH3O)2* + H* → Nb(CH3O)* + CH3OH*", "face": "NbSi₂(10-12)", "about": "Part of a network of reactions for the thermal atomic layer deposition of NbSi2 on itself. The slab was cut from the crystal at rev-vdW-DF2's lattice (a = 4.810, c = 6.607 Å), and is 7.6 Å thick, with its lowest 52% of atoms held and Si outermost. In rev-vdW-DF2 it had the lowest surface energy, by only 1 to 3%, of 24 endings of 6 low-index faces that aren't polar, each in its smallest cell, at chemical potentials midway between those of the film's equilibria with its two neighbouring solids. In rev-vdW-DF2's tests of this slab with Cl, CO and an adatom, a finer k-mesh than the energies' moved an energy of adsorption by up to 0.006 eV (0.5%), a wider cell (where the site was the same) by 0.01 eV (1.0%), and more held layers by 0.03 eV (2.5%), where the percentages are of those energies' mean size.", "method": "Plane-wave PAW DFT in our DFT code. rev-vdW-DF2 made the structures and vibrations, from starts that learned potentials proposed, and r²SCAN+rVV10, optB88-vdW and RPBE are single points on those structures. optB88-vdW is close kin to rev-vdW-DF2, so their agreement shows little, and RPBE has no dispersion, so it binds large fragments too weakly. A star marks what is adsorbed. Each fragment is alone in its cell on a clean face, where a film that grows is crowded and rough. Energies are electronic, with no zero-point energy unless they say so. The slab is Nb27Si60, with its lowest 45 atoms held, in a cell of 1.53 nm² by 25 Å, with a dipole correction. Its k-mesh is 2×2 shifted for structures and 3×3 shifted for energies, which are extrapolated from a Gaussian smearing of 0.2 eV. Each energy had a search for lower electronic states. rev-vdW-DF2's also tested for a magnet, and the other methods have spin only where it found one. Wavenumbers are with the slab held still, so by the reduced mass the stretch of a bond to one of its atoms is too low, by up to about half where that atom is much the lighter. Reactants and products are each at their lowest found, and apart, from runs that aren't among those timed here. Atoms count as bonded within 1.22 times the sum of their covalent radii plus 0.1 Å, and hollows of different stacking aren't told apart.", "search": "The learned potential PET-MAD began 36 scans and 80 guesses with the bonds half made, and refined the lowest. Another learned potential climbed from 32 copies of the lowest tops. DFT tried 2 of the lowest paths, and a lower one may exist. Moves between sites and conformers are taken to be faster than the step. One calculator jumped between all these structures, which is the likely cause of any warning on its trajectory's energy.", "known_errors": ["Against 15 barriers of small molecules on Ru, Rh, Ir and NiAl, derived from measurements (three are those of functionals that match molecular beams, one of them RPBE), the mean absolute error was 0.41 eV (46% of the mean size) in rev-vdW-DF2, 0.50 (55%) in r²SCAN+rVV10, 0.35 (39%) in optB88-vdW and 0.16 (18%) in RPBE. On average rev-vdW-DF2 put the 7 from the gas 0.56 eV (77%) too low, the 5 splittings on the surface 0.29 eV (31%) too low and the 3 recombinations 0.28 eV (22%) too high. In rev-vdW-DF2, 29 differences between them of over 0.2 eV (0.87 on average) were 58% off, and 86% had the right sign. So rev-vdW-DF2 missed our pass mark (0.2 eV and 25%, with differences under 50% off and 85% right in sign). RPBE met it. Trends between faces are barely tested. No measured case had a halogen, a precursor or a large ligand, or was on Mo or a silicide.", "In all 26 whole reactions that were checked against tabulated enthalpies (of metal halides, carbonyls and RuO₄), all four methods put the way from the gaseous precursor to the film too far uphill, by a mean 1.6 to 1.9 eV a molecule (47% to 57% of the mean size). Their spread doesn't show this error, and how it's shared among the steps is unknown.", "A random 162 steps were searched again on PET-MAD alone, about three times as hard and from another seed. In rev-vdW-DF2 its top was over 0.1 eV lower (about 14% of a typical barrier) in 24, and that much higher in 11. Only 10 of the lower ones were converged saddles that lead to the products, and those were at most 0.5 eV lower.", "As a test of the program alone, VASP made r²SCAN+rVV10 single points on the same structures for 1099 steps of smaller fragments without spin. Its barriers differed from our DFT code's by a mean 0.004 eV (0.6% of their mean size), and by at most 0.03."], "outcome": "On the lowest proposed path DFT couldn't converge this step's saddle, so the barrier is only an estimate, which may be too high or too low. The top is no stationary point: DFT relaxed it with its reacting coordinates held where PET-MAD's path was highest, and with springs on any other bond within the adsorbate that was about to part. ", "reaction_energy_eV": {"rev-vdW-DF2": 0.98, "r²SCAN+rVV10": 1.05, "optB88-vdW": 1.03, "RPBE": 0.75, "range": "0.30 eV, 31% of their mean size (0.07 eV without RPBE)", "signs": "agree"}, "in_rev-vdW-DF2": {"apart": {"Nb(CH3O)2*": "Nb to 2 Nb and 5 Si; O to 1 Si", "H*": "H to 1 Nb and 1 Si", "Nb(CH3O)*": "Nb to 2 Nb and 5 Si", "CH3OH*": "O to 1 Nb"}, "at_the_top": {"bonds_to_the_slab_Å": {"Nb1–Si(s)": [2.49, 2.58, 2.73, 2.76, 2.81], "Nb1–Nb(s)": [2.8, 3.31], "O11–Nb(s)": [2.24]}, "own_bonds_Å": {"C2–O6": 1.44, "Nb1–O11": 2.1, "C7–O11": 1.43}, "bader_charge_e": 0.31, "bader_charges_e": {"Nb1": 0.96, "C2": 0.47, "O6": -1.09, "C7": 0.49, "O11": -1.15}, "work_function_eV": {"clean": 4.98, "with_it": 4.17}, "d_band_centre_of_the_bonded_atoms_when_clean_eV": 0.64, "largest_move_of_a_slab_atom_Å": 0.34, "wavenumbers_cm-1": "43i 40 67 82 97 108 116 141 146 160 179 207 238 283 333 406 974 1000 1034 1117 1129 1141 1303 1410 1416 1424 1430 1437 1448 2877 2905 2944 2978 2978 3034 3642"}}, "run_times": ["a search for a fragment's poses with the learned potential PET-MAD (98 atoms): 683 s on 16 vCPUs (AMD EPYC).", "a search for a step's saddles with the learned potential PET-MAD (99 atoms): 3,368 s on 16 vCPUs (AMD EPYC).", "rev-vdW-DF2 search for a saddle and its ends in our DFT code, with the learned potential PET-MAD choosing the steps, 2 runs (99 atoms): 582 to 1,458 s each on 16 vCPUs (AMD EPYC, Intel Xeon).", "rev-vdW-DF2 relaxation of a slab in our DFT code (87 atoms): 33 s on 16 vCPUs (AMD EPYC).", "rev-vdW-DF2 single point on a slab in our DFT code, with a search for lower electronic states, 3 runs (87 to 99 atoms): 16 to 336 s each on 16 vCPUs (AMD EPYC).", "r²SCAN+rVV10 single point on a slab in our DFT code, with a search for lower electronic states, 2 runs (87 to 99 atoms): 89 to 438 s each on 16 vCPUs (AMD EPYC, Intel Xeon).", "optB88-vdW single point on a slab in our DFT code, with a search for lower electronic states, 2 runs (87 to 99 atoms): 48 to 197 s each on 16 vCPUs (AMD EPYC, Intel Xeon).", "RPBE single point on a slab in our DFT code, with a search for lower electronic states, 2 runs (87 to 99 atoms): 24 to 44 s each on 16 vCPUs (AMD EPYC).", "searches for saddles and their ends with a learned potential, and not DFT (99 atoms): 30 s on one shared H100.", "rev-vdW-DF2 force constants of an adsorbate by finite differences in our DFT code, 2 runs (99 atoms): 805 to 1,542 s each on 16 vCPUs (Intel Xeon)."]}